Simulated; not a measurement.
{"formula": "CsTlCo2Cl6", "space_group": "C2/c", "property": "magnetic ordering temperature, exchange couplings and magnons", "method": {"name": "r²SCAN+U+rVV10 (U = 2.3 eV on Co) fit to collinear orders' energies, with a classical Monte Carlo", "program": "The DFT code and UppASD 6.0.2", "known_error": "On oxides and fluorides with a U it was mostly too low, and came within a quarter of the measured ordering temperature for 7 of 9 in our first test but only 1 of 11 in a second, where it gave 0.1 to 2 times the measured one, and it was far too high for a ferromagnetic iodide."}, "notes": ["The couplings are from the energies of collinear orders, with the relaxed crystal held. 22 runs were made, in cells of up to 40 atoms. The k-meshes have 9 to 18 points.", "The magnons are from linear spin-wave theory without anisotropy.", "The Curie–Weiss temperature is much rougher than an ordering temperature, and can have the wrong sign where couplings compete.", "A coupling's neighbours are the number of such pairs that an atom of its first site has, on average.", "With the same couplings, quantum spins S would have mean-field and Curie–Weiss temperatures (S + 1)/S times as large as these classical ones.", "With a U the couplings and magnons may still be too strong. Classical spins order too low, which can hide that in the temperature.", "The values leave out spin–orbit coupling.", "The remaining notes are on the crystal's structure and ground state.", "In our tests on five chlorides and bromides, the gap in r²SCAN with a U was up to 1.5 eV too narrow.", "r²SCAN+U+rVV10 can choose the wrong magnetic order, or give one to a crystal that really has none."], "caution": "Some of these results are doubtful; see the notes after them.", "values": {"neel_temperature_K": 8.7, "mean_field_temperature_K": 40, "curie_weiss_temperature_K": -42, "model_keeps_the_order": true, "magnon_bandwidth_meV": 6.8, "fastest_magnon_speed_km_per_s": 3.6, "slowest_magnon_speed_km_per_s": 0.35, "mean_spins_with_what_they_induce_μB": {"Co": 3.0}, "chief_couplings": [{"pair": "Co–Co", "distance_Å": 4.06, "neighbours": 2, "spins": "opposed", "J_meV": -4.97}, {"pair": "Co–Co", "distance_Å": 5.43, "neighbours": 1, "spins": "opposed", "J_meV": -0.07}, {"pair": "Co–Co", "distance_Å": 5.84, "neighbours": 1, "spins": "opposed", "J_meV": -0.07}, {"pair": "Co–Co", "distance_Å": 6.03, "neighbours": 1, "spins": "parallel", "J_meV": -0.02}, {"pair": "Co–Co", "distance_Å": 7.22, "neighbours": 2, "spins": "parallel", "J_meV": -0.09}, {"pair": "Co–Co", "distance_Å": 7.76, "neighbours": 1, "spins": "opposed", "J_meV": -0.53}, {"pair": "Co–Co", "distance_Å": 7.83, "neighbours": 1, "spins": "parallel", "J_meV": -0.07}, {"pair": "Co–Co", "distance_Å": 7.93, "neighbours": 1, "spins": "parallel", "J_meV": -0.05}, {"pair": "Co–Co", "distance_Å": 8.1, "neighbours": 1, "spins": "opposed", "J_meV": -0.05}]}, "structure": {"cell": {"a": 13.859, "b": 12.163, "c": 7.223, "beta": 107.64}, "sites": [["Cs", "4e", 0, 0.21, 0.25], ["Tl", "4e", 0, 0.6473, 0.25], ["Co", "8f", 0.2182, 0.0759, 0.7538], ["Cl", "8f", 0.1142, 0.4519, 0.1519], ["Cl", "8f", 0.1972, 0.256, 0.6951], ["Cl", "8f", 0.1336, 0.028, -0.0209]], "relaxed_in": "r²SCAN+U+rVV10 (U = 2.3 eV on Co)", "starting_structure": "a calculated one from the Alexandria database"}, "ground_state": {"method": "r²SCAN+U+rVV10", "program": "dft", "energy_above_hull_meV_per_atom": 76, "magnetic_order": "antiferromagnetic"}, "notes_on_the_results": {"notes": ["They are fitted to E = −Σ J e·e over pairs of unit vectors, so a positive J favours parallel spins. There are 12 couplings, out to 8.1 Å, which take in those of longer bonds. Of the couplings, 3 are too small to tell from none, and taken as none. The fit misses the energies by 0.02 meV per spin, where those energies span 11 meV per spin.", "All of one atom's couplings add up to: Co +10.3 meV. In such a sum each counts as positive where it favours this order. In the model, parallel spins lie 11 meV per spin above this order, with the structure held.", "In the model this order is stable against every small turn, so no spiral, canting or other order lies lower.", "In one direction its order has next to no stiffness, since its layers or chains are hardly coupled or since couplings cancel, and a lone layer or chain of such spins never quite orders. So the Monte Carlo's figure is only an estimate: the temperature at which the order spreads across the finite sample that was simulated, or across one of its layers. Whether and where the real crystal orders would depend on its anisotropy and on quantum fluctuations, which are left out.", "The remaining notes are on the crystal's structure and ground state.", "The crystal's relaxation moved far from the starting structure."]}, "run_times": {"this_property": ["r²SCAN+U+rVV10 single point, 22 runs (spin-polarised): from 9 s to 48 s (both of those: 40 atoms, 12 k-points) on 16 vCPUs, summing to 10 min.", "UppASD, classical Heisenberg Monte Carlo temperature scan with the model's ground state and spin waves (4 spins and 22 couplings per cell, supercells of some thousands of spins): 22 s on 16 vCPUs (Intel Xeon).", "Together these used 2.8 vCPU-hours."]}}